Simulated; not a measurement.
{"formula": "K3Cu2O4", "space_group": "Cmcm", "property": "orbital make-up of the electronic states", "method": {"name": "r²SCAN, with Löwdin's projections of the states", "program": "our DFT code", "known_error": "In our tests on 61 crystals, our DFT code and VASP agreed within 0.05 eV on a centre and 1 point on a share nine times in ten, but another choice of orbitals often changes a share by 10 to 60% of itself, and typically moves a centre by 0.1 eV, or by 0.3 for an early metal's d and 0.7 for a metal's p."}, "notes": ["Our DFT code projects the states on free atoms' orbitals, made orthogonal by Löwdin's method, and our own script averages over energy, so counts and shares are approximate.", "A shell's centre is the mean energy of the middle 80% of its filled states, over all its element's atoms, and its marks are the means around their 10% and 90% points. Its count includes its share of the bonds, so a formally empty shell has one too.", "What a shell has below the lowest energy that is counted, as in the 2s bands of N, O and F, is left out, so its count can be short.", "Energies are from the valence-band top, and states are counted down to −12 eV, or −17 for K 3p. A shell may have gaps between its marks, so its centre is a mean and needn't be a level. Weight in a distant band can pull a mark far out, and the centre too.", "The shares of the highest filled and the lowest empty state are means over any states that are degenerate with them. Those within 0.3 eV can differ, since a flatter band nearby can outweigh that state.", "The rest of the states lies in shells that aren't named, such as most elements' outer s, or in no orbital, as between the atoms. Most metals' empty p shells aren't projected on, so their neighbours' counts and shares take in part of that weight.", "The remaining notes are on the crystal's structure and ground state.", "r²SCAN can choose the wrong magnetic order, or give one to a crystal that really has none."], "caution": "The crystal's structure or ground state is in some doubt; see the notes after the results.", "values": {"filled_shells": {"K 3p": {"electrons_per_atom": 5.9, "centre_eV": -13.72, "lower_mark_eV": -14.0, "upper_mark_eV": -13.4}, "Cu 3d": {"electrons_per_atom": 9.1, "centre_eV": -3.42, "lower_mark_eV": -5.6, "upper_mark_eV": -1.5}, "O 2p": {"electrons_per_atom": 5.1, "centre_eV": -3.1, "lower_mark_eV": -5.5, "upper_mark_eV": -1.2}}, "shares_within_0.3_eV_of_the_valence_band_top_percent": {"O 2p": 61, "Cu 3d": 34, "the rest": 5}, "shares_within_0.3_eV_of_the_conduction_band_bottom_percent": {"O 2p": 55, "Cu 3d": 37, "the rest": 8}, "shares_of_the_highest_filled_state_percent": {"O 2p": 62, "Cu 3d": 33, "the rest": 5}, "shares_of_the_lowest_empty_state_percent": {"O 2p": 50, "Cu 3d": 38, "the rest": 11}}, "structure": {"cell": {"a": 6.084, "b": 8.984, "c": 10.823}, "sites": [["K", "4c", 0, 0.304, 0.25], ["K", "8f", 0, 0.3474, 0.5678], ["Cu", "4a", 0, 0, 0], ["Cu", "4c", 0, 0.9361, 0.25], ["O", "16h", 0.2047, 0.0641, 0.6128]], "relaxed_in": "r²SCAN", "starting_structure": "a calculated one from the Materials Project"}, "ground_state": {"method": "r²SCAN", "program": "our DFT code", "energy_above_hull_meV_per_atom": 0, "magnetic_order": "antiferromagnetic"}, "notes_on_the_results": {"notes": ["The highest energy at which K 3p holds most of the states is −13.26 eV, and the next band begins 7.00 eV above that.", "The remaining notes are on the crystal's structure and ground state.", "Without a U, the gap in r²SCAN of a compound with moments on an open d shell can be several times too narrow."]}, "run_times": {"this_property": ["Our DFT code, r²SCAN single point with density of states (36 atoms, 54 k-points, 330-point k-mesh for the density of states, spin-polarised): 3.7 min on 16 vCPUs (AMD EPYC)."]}}